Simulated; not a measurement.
{"formula": "Sc2Mn5B4", "space_group": "Fmmm", "property": "optical response and colour of a metal", "method": {"name": "r²SCAN", "program": "dft", "known_error": "In our tests on 21 metals, its reflectance near 633 nm missed the measured one by 4 percentage points in the median, but by 19 to 28 in copper, TiN and AuAl₂, and in an earlier test by 38 in VN."}, "notes": ["The spectrum is that of independent particles, without local fields or spin–orbit coupling. The free electrons' damping isn't calculated, but taken as 0.1 eV. The transitions between bands are smeared by 0.1 eV, and their lifetimes, which would smooth peaks and dips, are left out.", "A reflectance is a flat surface's at normal incidence, and the colour is that of its mirror reflection in daylight. They and ε are means over polarisations. The film is free-standing and has that mean ε, and the sunlight is AM1.5G. The sphere is far smaller than the wavelength, and a value for a range is a mean over photon energy.", "These are the figures of the magnetic order that is given, and can change much with that order. The plasma energy and colour can be far off if the moments are false.", "The lowest plasmon is taken as the first energy at which ε₁ rises through zero with an ε₂ under 2, or under 5 if that zero is sharp. The strongest peak of energy loss can lie far higher. Over 8 eV ε₁ often grazes zero, so the plasmon can be many eV wide, and another zero could have counted. Its energy hasn't been tested against measurement.", "The remaining notes are on the crystal's structure and ground state.", "r²SCAN can give a metal moments that are too large, or that the real one lacks, and can choose the wrong order."], "structure": {"cell": {"a": 4.978, "b": 9.326, "c": 10.864}, "sites": [["Sc", "8i", 0, 0, 0.3546], ["Mn", "4a", 0, 0, 0], ["Mn", "8e", 0.25, 0.25, 0], ["Mn", "8f", 0.25, 0.25, 0.25], ["B", "16m", 0, 0.1404, 0.1396]], "relaxed_in": "r²SCAN", "starting_structure": "a guess, made by putting other elements into a known structure and scaling its cell"}, "values": {"unscreened_plasma_energy_of_free_electrons_eV": 2.65, "least_unscreened_plasma_energy_over_polarisations_eV": 2.5, "polarisation_of_plasmon_and_onset": "none, as they are those of the mean ε", "lowest_plasmon_eV": 19.38, "interband_onset_eV": null, "reflectance_percent": {"450 nm": 47, "550 nm": 49, "633 nm": 53, "650 nm": 53}, "permittivity_at_633_nm": {"ε1": 1.7, "ε2": 21}, "interband_ε2": {"0.5 eV": 38, "0.75 eV": 36, "1 eV": 33, "1.25 eV": 27, "1.5 eV": 27, "2 eV": 20, "3 eV": 14, "5 eV": 8.2}, "colour_CIELAB": {"L*": 76, "a*": 2, "b*": 3, "C*": 4}, "sunlight_absorbed_by_an_opaque_piece_percent": 47, "daylight_through_a_10_nm_film_percent": 26, "width_of_hyperbolic_range_eV": 0.0, "absorption_of_a_small_sphere_in_water_um2_per_um3": {"400 to 700 nm": 15, "700 to 1350 nm": 4.7}, "mean_interband_ε2_from_800_to_2500_nm": 32}, "ground_state": {"method": "r²SCAN", "program": "dft", "energy_above_hull_meV_per_atom": 169, "magnetic_order": "ferromagnetic"}, "notes_on_the_results": {"notes": ["The free electrons' plasma energy is 2.65 eV (2.7 along a, 2.7 along b and 2.5 along c). The mean ε₁ first rises through zero at 0.38 eV, but with an ε₂ of 46 that is too damped to count as a plasmon. The lowest zero that is sharp, or has little loss, is the plasmon at 19.38 eV.", "The mean ε₂ of the transitions between bands is already over 1 at 0.3 eV, the lowest energy that is looked at, so no onset is given. A clear window, in which it stays under 1 just above the plasmon, is looked for only where the plasmon lies under 5 eV.", "At 633 nm, depending on the polarisation, it reflects 49% along a, 52% along b and 58% along c, a contrast of 9 points.", "The absorption of a small sphere of it in water has no strong, clear peak between 0.5 and 5 eV, but rises to 54 μm² per μm³ by 5 eV. The sphere's plasmon needs ε₁ near −3.5 and a small ε₂.", "From 4.40 eV to 6.55 eV, ε₁ is negative for one polarisation and positive for another, and that is the widest of several such stretches. But to count as hyperbolic it has to be larger in size than ε₂ in both, and no such range is 0.05 eV wide. Within that stretch it comes nearest at 5.24 eV, where ε is 0.21 + 7.5i along a, 2.0 + 7.7i along b and −1.2 + 8.4i along c."]}, "run_times": {"this_property": ["r²SCAN single point with independent-particle optics (11 atoms, 720 k-points, 180-point k-mesh for the optics, 137 bands, k·p interpolation between the k-points, spin-polarised): 60 s on 16 vCPUs (AMD EPYC)."]}}